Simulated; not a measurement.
{"formula": "Sr3Pd7Pt2", "space_group": "R-3m", "property": "relaxed structure and formation energy", "method": {"name": "r²SCAN", "program": "our DFT code", "known_error": "On alloys and other crystals with few anions or none in our tests, it missed measured formation enthalpies by 0.05 eV per atom and volumes by 1.5% on average. Its competing phases and elements may have used any of our builds. Put on one zero, their energies agreed within 0.13 meV per atom in nine of ten, but about one magnetic run in fifty ended in another state."}, "notes": ["A learned potential took the relaxation's first steps, and DFT finished it. No distortion of lower symmetry was looked for, except any that an order of spins or orbitals brings, so the crystal may be unstable against one.", "The values with spin–orbit coupling rest on a further run, with no atom moved. All the others leave it out. In our tests on six compounds, our DFT code and VASP differed by 0.01 eV per atom on average in the coupling's effect on the formation energy.", "The hull is built from a list of measured and predicted phases of these elements, in the same method. Most of those were relaxed by a learned potential and then loosely by DFT, which in a few left the potential's cell as it was.", "In our tests the cohesive energies of 22 transition metals missed by 0.4 eV per atom on average, and a compound carries its elements' errors in proportion.", "The states at the Fermi level are averaged over about 0.1 eV.", "A label such as Sr1 counts that element's sites, in the structure's order.", "The formation energy is relative to fcc Sr (ferromagnetic in r²SCAN, unlike the real metal; the moments lower that metal by about 8 meV per Sr atom), fcc Pd (ferromagnetic in r²SCAN, unlike the real metal; the moments lower that metal by about 10 meV per Pd atom) and fcc Pt.", "Our list of phases has no other structure of this formula, so none was compared."], "structure": {"cell": {"a": 5.508, "c": 26.584}, "sites": [["Sr", "3a", 0, 0, 0], ["Sr", "6c", 0, 0, 0.1394], ["Pd", "3b", 0, 0, 0.5], ["Pd", "18h", 0.1658, 0.8342, 0.2513], ["Pt", "6c", 0, 0, 0.3327]], "relaxed_in": "r²SCAN", "before_relaxation": {"source": "a calculated one from the Open Quantum Materials Database", "space_group": "R-3m", "cell": {"a": 5.529, "c": 26.819}, "sites": [["Sr", "3a", 0, 0, 0], ["Sr", "6c", 0, 0, 0.1398], ["Pd", "3b", 0, 0, 0.5], ["Pd", "18h", 0.1657, 0.8343, 0.2511], ["Pt", "6c", 0, 0, 0.3327]]}}, "values": {"formation_energy_eV_per_atom": -0.545, "energy_above_hull_meV_per_atom": 69, "cohesive_energy_eV_per_atom": 4.33, "band_gap_eV": 0.0, "states_at_fermi_level_per_eV_per_atom": 0.92, "unenhanced_sommerfeld_coefficient_mJ_per_K2_per_mol_of_atoms": 2.18, "density_g_per_cm3": 9.97, "volume_Å3_per_atom": 19.4, "magnetic_order": "none", "formation_energy_with_spin_orbit_eV_per_atom": -0.535, "band_gap_with_spin_orbit_eV": 0.0, "states_at_fermi_level_with_spin_orbit_per_eV_per_atom": 0.92, "dimensions_of_bonding": 3, "is_polar": false, "nearest_neighbours_Å": {"Pd–Pt": 2.68, "Pd–Pd": 2.74, "Sr–Pd": 3.15, "Sr–Pt": 3.18}, "neighbours": {"Sr1": "6 Pt at 3.18 Å, 12 Pd at 3.51 Å and 2 Sr at 3.71 Å", "Sr2": "12 Pd (6 at 3.15, 3 at 3.26 and 3 at 3.37 Å) and 4 Sr (3 at 3.49 and 1 at 3.71 Å)", "Pd1": "6 Pd at 2.76 Å and 6 Sr at 3.26 Å [icosahedron]", "Pd2": "2 Pt at 2.68 and 2.72 Å, 5 Pd (2 at 2.74, 1 at 2.76 and 2 at 2.77 Å) and 5 Sr (2 at 3.15, 1 at 3.37 and 2 at 3.51 Å) [icosahedron]", "Pt": "6 Pd (3 at 2.68 and 3 at 2.72 Å), 3 Sr at 3.18 Å and 3 Pt at 3.18 Å"}, "lowest_mixture_of_other_formulas": [{"formula": "Sr3Pd8Pt", "space_group": "R-3m", "share_of_atoms": 0.833, "formation_energy_eV_per_atom": -0.581, "structure_is_from": "OQMD"}, {"formula": "Sr3Pd2Pt7", "space_group": "R-3m", "share_of_atoms": 0.167, "formation_energy_eV_per_atom": -0.781, "structure_is_from": "OQMD"}], "energy_above_that_mixture_meV_per_atom": 69}, "notes_on_the_results": {"notes": ["No lower state came from starting with parallel or opposed spins. The first, coarse run had moments, which died in the relaxation."]}, "run_times": {"relaxation_and_ground_state": ["The learned potential PET-MAD, first guess at the structure, which DFT may not use (12 atoms): 10 s on 4 vCPUs (AMD EPYC).", "Our DFT code, r²SCAN single point, 12 runs (12 atoms): from 14 s (196 k-points, light settings) to 57 s (196 k-points, spin-polarised, light settings) on 4 vCPUs (Intel Xeon), summing to 8.1 min.", "Our DFT code, r²SCAN single point, 5 runs (spin-polarised, light settings): from 14 s to 41 s (both of those: 12 atoms, 196 k-points) on 16 vCPUs, summing to 1.9 min.", "Our DFT code, r²SCAN relaxation, 2 runs (12 atoms, 196 k-points, spin-polarised, 5 steps): 21 to 33 s each on 16 vCPUs.", "Our DFT code, r²SCAN single point with band energies (12 atoms, 196 k-points, bands at 98 k-points): 10 s on 16 vCPUs (AMD EPYC).", "Our DFT code, r²SCAN single point with density of states (12 atoms, 108 k-points, 864-point k-mesh for the density of states): 13 s on 16 vCPUs (Intel Xeon).", "Our DFT code, r²SCAN+SOC single point with density of states (12 atoms, 108 k-points, 864-point k-mesh for the density of states): 20 s on 16 vCPUs (AMD EPYC).", "Together these used 89 vCPU-minutes."]}}